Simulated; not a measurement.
{"formula": "Hf2GaAl", "space_group": "Amm2", "property": "optical response and colour of a metal", "method": {"name": "r²SCAN", "program": "dft", "known_error": "In our tests on 21 metals, its reflectance near 633 nm missed the measured one by 4 percentage points in the median, but by 19 to 28 in copper, TiN and AuAl₂, and in an earlier test by 38 in VN."}, "notes": ["The spectrum is that of independent particles, without local fields or spin–orbit coupling. The free electrons' damping isn't calculated, but taken as 0.1 eV. The transitions between bands are smeared by 0.1 eV, and their lifetimes, which would smooth peaks and dips, are left out.", "A reflectance is a flat surface's at normal incidence, and the colour is that of its mirror reflection in daylight. They and ε are means over polarisations. The film is free-standing and has that mean ε, and the sunlight is AM1.5G. The sphere is far smaller than the wavelength, and a value for a range is a mean over photon energy.", "The lowest plasmon is taken as the first energy at which ε₁ rises through zero with an ε₂ under 2, or under 5 if that zero is sharp. The strongest peak of energy loss can lie far higher. Over 8 eV ε₁ often grazes zero, so the plasmon can be many eV wide, and another zero could have counted. Its energy hasn't been tested against measurement."], "structure": {"cell": {"a": 4.143, "b": 3.343, "c": 10.676}, "sites": [["Hf", "2a", 0, 0, 0], ["Hf", "2b", 0.5, 0, 0.3218], ["Ga", "2a", 0, 0, 0.7335], ["Al", "2b", 0.5, 0, 0.5894]], "relaxed_in": "r²SCAN", "starting_structure": "a calculated one from the Alexandria database"}, "values": {"unscreened_plasma_energy_of_free_electrons_eV": 5.1, "least_unscreened_plasma_energy_over_polarisations_eV": 3.82, "polarisation_of_plasmon_and_onset": "along b", "lowest_plasmon_eV": 17.09, "interband_onset_eV": null, "reflectance_percent": {"450 nm": 44, "550 nm": 46, "633 nm": 49, "650 nm": 49}, "permittivity_at_633_nm": {"ε1": 3.9, "ε2": 15}, "interband_ε2": {"0.5 eV": 28, "0.75 eV": 20, "1 eV": 18, "1.25 eV": 16, "1.5 eV": 15, "2 eV": 15, "3 eV": 13, "5 eV": 12}, "colour_CIELAB": {"L*": 74, "a*": 0, "b*": 3, "C*": 3}, "sunlight_absorbed_by_an_opaque_piece_percent": 47, "daylight_through_a_10_nm_film_percent": 30, "width_of_hyperbolic_range_eV": 0.0, "absorption_of_a_small_sphere_in_water_um2_per_um3": {"400 to 700 nm": 15, "700 to 1350 nm": 6.5}, "mean_interband_ε2_from_800_to_2500_nm": 19}, "ground_state": {"method": "r²SCAN", "program": "dft", "energy_above_hull_meV_per_atom": 34, "magnetic_order": "none"}, "notes_on_the_results": {"notes": ["The free electrons' plasma energy is 5.10 eV (4.2 along a, 6.8 along b and 3.8 along c). The plasmon is given for light polarised along b, where the crystal conducts best. That polarisation's ε₁ first rises through zero at 2.69 eV, but with an ε₂ of 10 that is too damped to count as a plasmon. The lowest zero that is sharp, or has little loss, is the plasmon at 17.09 eV.", "For light polarised along b, the ε₂ of the transitions between bands is already over 1 at 0.3 eV, the lowest energy that is looked at, so no onset is given. A clear window, in which it stays under 1 just above the plasmon, is looked for only where the plasmon lies under 5 eV.", "At 633 nm, by axis, ε is 14 + 18i along a, −4.5 + 14i along b and 2.6 + 13i along c. Depending on the polarisation, it reflects 47% along a, 55% along b and 43% along c, a contrast of 12 points.", "The absorption of a small sphere of it in water has no strong, clear peak between 0.5 and 5 eV, but rises to 43 μm² per μm³ by 5 eV. The sphere's plasmon needs ε₁ near −3.5 and a small ε₂.", "From 1.07 eV to 2.68 eV, ε₁ is negative for one polarisation and positive for another, and that is the widest of several such stretches. But to count as hyperbolic it has to be larger in size than ε₂ in both, and no such range is 0.05 eV wide. Within that stretch it comes nearest at 1.52 eV, where ε is 11 + 12i along a, −13 + 16i along b and 2.8 + 18i along c."]}, "run_times": {"this_property": ["r²SCAN single point with independent-particle optics (4 atoms, 864 k-points, 432-point k-mesh for the optics, 68 bands, k·p interpolation between the k-points): 51 s on 4 vCPUs (AMD EPYC)."]}}